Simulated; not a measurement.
{"formula": "C14H10CdN6Zn", "space_group": "Cccm", "property": "relaxed structure and formation energy", "method": {"name": "r²SCAN+rVV10", "program": "dft", "known_error": "On molecular and organic crystals with hydrogen in our tests, none with a Hubbard U, it put 14 formation energies 0.1 eV per atom below their measured enthalpies, and made volumes 5% too small, on average. Its competing phases and elements may have used any of our builds. Put on one zero, their energies agreed within 0.13 meV per atom in nine of ten, but about one magnetic run in fifty ended in another state."}, "notes": ["The hull is built from a list of measured and predicted phases of these elements, in the same method. Most of those were relaxed by a learned potential and then loosely by DFT, which in a few left the potential's cell as it was.", "The formation energy leaves out zero-point energy, which matters with so much hydrogen.", "An organic compound can lie far above the hull and still keep, since its bonds change only over high barriers.", "The groups are judged by their atoms' distances, and leave out bonds to metals.", "A label such as C1 counts that element's sites, in the structure's order.", "Our list of phases has no other structure of this formula, so none was compared.", "The gap in r²SCAN+rVV10 is typically 20 to 30% too narrow, by our tests."], "caution": "Some of these results are doubtful; see the notes after them.", "structure": {"cell": {"a": 9.053, "b": 13.621, "c": 14.221}, "sites": [["Cd", "4e", 0.25, 0.25, 0], ["Zn", "4a", 0, 0, 0.25], ["C", "8l", 0.2698, 0.6051, 0], ["C", "16m", 0.056, 0.3365, 0.4191], ["C", "16m", 0.1195, 0.0871, 0.1678], ["C", "16m", 0.1975, 0.3752, 0.416], ["N", "8l", 0.0135, 0.3173, 0], ["N", "16m", 0.1805, 0.1405, 0.1178], ["H", "8l", 0.1192, 0.9248, 0], ["H", "16m", 0.0049, 0.3195, 0.1446], ["H", "16m", 0.2494, 0.3889, 0.3487]], "relaxed_in": "r²SCAN+rVV10", "before_relaxation": {"source": "a measured one from the Crystallography Open Database", "space_group": "Cccm", "cell": {"a": 9.514, "b": 13.935, "c": 13.965}, "sites": [["Cd", "4e", 0.25, 0.25, 0], ["Zn", "4a", 0, 0, 0.25], ["C", "8l", 0.2385, 0.6001, 0], ["C", "16m", 0.0412, 0.3405, 0.421], ["C", "16m", 0.1171, 0.0891, 0.1663], ["C", "16m", 0.1761, 0.3787, 0.418], ["N", "8l", 0.0252, 0.3205, 0], ["N", "16m", 0.175, 0.1423, 0.1185], ["H", "8l", 0.1741, 0.9297, 0], ["H", "16m", 0.0043, 0.3285, 0.1367], ["H", "16m", 0.2213, 0.3891, 0.3598]]}}, "values": {"formation_energy_eV_per_atom": 0.071, "energy_above_hull_meV_per_atom": 254, "cohesive_energy_eV_per_atom": 5.03, "band_gap_eV": 4.28, "gap_is_direct": false, "least_direct_gap_eV": 4.39, "density_g_per_cm3": 1.67, "volume_Å3_per_atom": 13.7, "magnetic_order": "none", "covalent_groups_of_non_metals_per_formula_unit": {"C5H5N": 2, "CN": 4}, "dimensions_of_bonding": 3, "is_polar": false, "nearest_neighbours_Å": {"C–H": 1.08, "C–N": 1.16, "Zn–C": 1.99, "Cd–N": 2.33}, "neighbours": {"Cd": "6 N at 2.33 Å [CdN₆ octahedron]", "Zn": "4 C at 1.99 Å [ZnC₄ tetrahedron, angles 107 to 114°]", "C1 and C4": "1 H at 1.08 Å and 2 C at 1.39 Å (C–C–C 119°)", "C2": "1 H at 1.09 Å, 1 N at 1.34 Å and 1 C at 1.39 Å (N–C–C 122°)", "C3": "1 N at 1.16 Å and 1 Zn at 1.99 Å (N–C–Zn 175°)", "N1": "2 C at 1.34 Å (119° apart) and 1 Cd at 2.33 Å", "N2": "1 C at 1.16 Å and 1 Cd at 2.33 Å (C–N–Cd 167°)", "H1, H2 and H3": "1 C at 1.08 to 1.09 Å"}, "lowest_mixture_of_other_formulas": [{"formula": "C", "share_of_atoms": 0.391}, {"formula": "C3H6N6", "space_group": "P2_1/c", "share_of_atoms": 0.234, "formation_energy_eV_per_atom": -0.23}, {"formula": "Zn(NH2)2", "space_group": "I4_1/acd", "share_of_atoms": 0.219, "formation_energy_eV_per_atom": -0.384, "structure_is_from": "the Materials Project"}, {"formula": "NH3", "space_group": "P2_13", "share_of_atoms": 0.125, "formation_energy_eV_per_atom": -0.365, "structure_is_from": "the Materials Project"}, {"formula": "Cd", "share_of_atoms": 0.031}], "energy_above_that_mixture_meV_per_atom": 254}, "measured": ["Measured at an unlisted temperature: a = 9.514 Å, b = 13.935 Å and c = 13.965 Å (Li et al., Acta Crystallographica E, 2010; COD 2224967). The relaxed volume is 5.3% smaller. In the measured cell, the relaxed fractional coordinates put the farthest atom 0.53 Å from its measured place."], "notes_on_the_results": {"notes": ["DFT reaches this structure both by itself and after a learned potential has taken the relaxation's first steps. No distortion of lower symmetry was looked for, except any that an order of spins or orbitals brings, so the crystal may be unstable against one.", "Its volume ends 5% smaller than in the measured structure from which it began.", "The formation energy is relative to hcp Cd, hcp Zn, graphite, N₂ molecules and H₂ molecules.", "No moments survive from a start with parallel spins.", "The band gap is indirect, from the zone-boundary point k = (0, 1, 0) to Γ. The least direct gap lies at the zone-boundary point k = (0.5, 0.5, 0). Here k is in the reciprocal axes of the conventional cell."]}, "run_times": {"relaxation_and_ground_state": ["The learned potential PET-MAD, first guess at the structure, which DFT may not use (64 atoms): 16 s on 4 vCPUs (AMD EPYC).", "r²SCAN+rVV10 single point, 3 runs (64 atoms): from 17 s (48 k-points) to 19 s (16 k-points, spin-polarised) on 16 vCPUs (AMD EPYC), summing to 55 s.", "r²SCAN+rVV10 relaxation, 2 runs (64 atoms, 10 steps): 24 s (8 k-points) and 34 s (16 k-points) on 16 vCPUs (AMD EPYC).", "r²SCAN+rVV10 single point with band energies, 2 runs (64 atoms, 16 k-points): 31 s (bands at 52 k-points) and 39 s (bands at 41 k-points) on 16 vCPUs (AMD EPYC).", "Together these used 50 vCPU-minutes."]}}